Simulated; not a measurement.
{"property": "XPS core-level shifts at a defect", "host": "In₀.₅Ga₀.₅As, with In and Ga in alternate (001) planes (the real alloy is mostly random)", "formula": "InGaAs2", "space_group": "P-4m2", "defect": "S on a site of As next to a vacancy of Ga", "symbol": "S_As–v_Ga(-2)", "charge": -2, "series": ["Core-level shifts of S in In₀.₅Ga₀.₅As, with In and Ga in alternate (001) planes (the real alloy is mostly random)", "Core-level shifts of the host's atoms around a guest on a site of As next to a vacancy of Ga in In₀.₅Ga₀.₅As, with In and Ga in alternate (001) planes (the real alloy is mostly random)"], "method": "Every value is calculated by DFT, and not measured, in the plane-wave PAW program VASP 6.6.1. The cell has 216 sites, on a lattice from r²SCAN in our DFT code, with one mean-value k-point, a cutoff of 410 eV, a finer grid for the density than usual and the PAW files As_GW, Ga_GW, In and S_GW. The Ga that gets a hole has Ga_d_GW instead, whose d shell is in the valence, both with the hole and without, but not in the relaxation or the table of atoms. The start is the lowest state of this charge in an earlier search of many sites, shapes and spins, in r²SCAN and HSE06. Its relaxation is in the meta-GGA r²SCAN, as a closed shell. That state's bonds, charges and core levels are used to choose at most three atoms, within 5.5 Å of the defect. On that structure, r²SCAN, the screened hybrid HSE06 and the GGA PBEsol give each one's binding energy as the difference of two total energies (ΔSCF), without and with a whole core hole. Its electron leaves the cell, the valence electrons relax, and the atoms and the other core electrons are held. The hole has no spin, and there is no spin–orbit coupling. Such an energy holds a constant of the PAW file, so only its shift is given, from a reference in the same supercell. Our own code aligns each cell with the perfect one by its far atoms' core levels, and takes out the potential of a charged defect's images, as Kumagai and Oba's point charges (Phys. Rev. B 89, 195205) in the crystal's calculated static permittivity. Bader charges are from critic2, with the smooth valence density summed in the whole density's basins, so they can differ from all-electron ones. The warm-ups start from neutral atoms' density, which in a charged cell draws a harmless warning from VASP's mixer (BRMIX).", "definitions": "A positive shift is to a higher binding energy. It's that between two peaks of one sample, with one Fermi level, in the limit of few defects. A defect that moves the Fermi level also moves all the peaks together, which isn't counted. A charged defect's own potential is counted, with no screening by free carriers or by a nearby defect of the other sign. The initial-state part is from the Kohn–Sham core level in the ground state, and the screening part is the rest, which is negative where the electrons screen the hole better than at the reference. The final state is the one that an SCF with a closed shell reached, and there are no satellites, widths or intensities. Few atoms lie beside a dilute defect, so a shift doesn't show that its peak could be seen. A small v is a vacancy.", "lab_check": "This method missed its lab check, whose mark was a mean miss of 25%. On 36 shifts of a host's atom with one or two known bonds changed, r²SCAN's mean miss was 0.63 eV, or 56% of the measured shifts' mean size (59% in HSE06 and 52% in PBEsol). Of the 34 that were measured at 0.3 eV or more, it gave 33 the right sign and 1 almost no shift, but it gave the smaller shift of Si–H in silicon the wrong sign. All are lines of O, C, Si, Ge or As, so no metal's line was checked, and none was measured at a lone defect in a bulk crystal. They are of the same bond at a surface, at an interface or in a film, where its strain, screening and charge differ. Our shift was too large in 13 of the 14 where our defect was charged (mostly O–H), and too small in 15 of the 22 where it was neutral. On 6 shifts between two forms of a guest, mostly in heavily doped or implanted samples, r²SCAN's mean miss was 2.55 eV (89%), with every sign right. Most of that miss is from two shifts in SiO₂ between forms of opposite charge, which it made about 2.5 times too large.", "known_error": "In our tests in r²SCAN, a cell about twice as large moved 35 shifts at 16 charged defects by a mean 0.02 eV (1.5% of their mean size) and at most 0.08, and 12 shifts at 6 neutral ones by a mean 0.04 eV (6%) and at most 0.15, at a deep defect in silicon. A cutoff of 600 eV with harder PAW files for the light elements moved 20 shifts by a mean 0.01 eV (0.7%). Like atoms' core levels in the perfect cells differ by up to 0.04 eV, and mostly by under 0.01, so a shift of under 0.1 eV means little. Searching 61 defects again, with three times the random moves, found a lower state at 7 of their 183 stable charges (4%).", "notes": ["With one k-point, atoms that should be alike beside a deep defect in silicon can differ in their places and shifts, and the most shifted of them is the one given. This host's narrow gap probably gives it the same error.", "In our tests on a few gas molecules, the frozen core of this PAW file for S made S 2p shifts about 6% larger than all-electron ΔSCF's in PySCF.", "This PAW file for As freezes the shallow 3d shell that holds the hole, which can put its shifts off, above all beside O or F. "], "lines": [{"line": "S 2p", "atom": "S1", "which": "the defect's own S", "neighbours_in_r²SCAN": "1 Ga at 2.35 Å and 2 In at 2.56 Å", "Bader_charge_in_r²SCAN_e": -0.84, "against": "the line of S_As(+1) in the same crystal", "shift_eV": {"r²SCAN": -1.16, "HSE06": -1.19, "PBEsol": -1.09}, "agreement_between_methods": "The three methods agree on the sign. They span 0.10 eV, or 9% of their mean size.", "parts_in_r²SCAN_eV": {"initial_state": -1.31, "screening": 0.15}, "alignment_and_images_included_in_r²SCAN_eV": -0.5, "reference_sites_in_r²SCAN": [{"neighbours": "2 Ga at 2.52 Å and 2 In at 2.65 to 2.66 Å", "Bader_charge_e": -0.88}]}, {"line": "Ga 2p", "atom": "Ga5", "which": "the Ga whose bonds the defect changes most, or one of several such, which is on or near a site of its own, 2.4 Å from the nearest part of the defect", "neighbours_in_r²SCAN": "1 S at 2.35 Å and 3 As at 2.46 to 2.48 Å", "Bader_charge_in_r²SCAN_e": 0.79, "against": "the line of Ga in the perfect crystal", "shift_eV": {"r²SCAN": -0.17, "HSE06": -0.17, "PBEsol": -0.18}, "agreement_between_methods": "The three methods agree on the sign. They span 0.01 eV, or 6% of their mean size.", "parts_in_r²SCAN_eV": {"initial_state": -0.24, "screening": 0.07}, "alignment_and_images_included_in_r²SCAN_eV": -0.34, "reference_sites_in_r²SCAN": [{"neighbours": "4 As at 2.48 Å", "Bader_charge_e": 0.68}]}, {"line": "As 3d", "atom": "As4", "which": "the As whose bonds the defect changes most, or one of several such, which is on or near a site of its own, 2.2 Å from the nearest part of the defect", "neighbours_in_r²SCAN": "1 Ga at 2.43 Å and 2 In at 2.59 Å", "Bader_charge_in_r²SCAN_e": -0.53, "against": "the line of As in the perfect crystal", "shift_eV": {"r²SCAN": -1.01, "HSE06": -1.03, "PBEsol": -0.91}, "agreement_between_methods": "The three methods agree on the sign. They span 0.12 eV, or 12% of their mean size.", "parts_in_r²SCAN_eV": {"initial_state": -0.96, "screening": -0.05}, "alignment_and_images_included_in_r²SCAN_eV": -0.34, "reference_sites_in_r²SCAN": [{"neighbours": "2 Ga at 2.48 Å and 2 In at 2.63 Å", "Bader_charge_e": -0.69}]}], "structure_in_r²SCAN": {"shape": "One S lies on a 4-fold site of As, with 1 Ga at 2.35 Å and 2 In at 2.56 Å. A 4-fold site of Ga is empty, 2.70 Å from the S.", "largest_force_eV_per_Å": 0.02, "triplet_above_the_closed_shell_at_this_structure_and_k_point_eV": 1.13, "nearest_and_most_shifted_atoms": {"columns": "atom, x, y and z (Å from the defect's middle), Bader charge (e), and initial-state shift (eV; As 3d, Ga 2p, In 3d and S 2p) from its own site in the perfect crystal, or for one of the defect's own atoms from its reference. The initial-state shifts of Ga and In are rough here, with the d shell frozen, which has moved them by up to 0.6 eV, or more than their size", "rows": ["S1 0.000 -1.144 0.715 -0.84 -1.31", "As2 -1.886 1.165 -1.862 -0.53 -0.97", "As3 1.888 1.165 -1.862 -0.53 -0.97", "As4 0.000 3.043 0.422 -0.53 -0.96", "Ga5 0.001 -3.053 -0.656 +0.79 -0.21", "In6 2.054 -0.959 2.222 +0.81 -0.05", "In7 -2.055 -0.959 2.224 +0.81 -0.05", "As8 -2.053 -2.950 -2.050 -0.70 -0.35", "As9 2.055 -2.950 -2.050 -0.70 -0.35", "As10 0.001 -5.137 0.659 -0.70 -0.28", "In11 2.086 -0.767 -3.584 +0.67 -0.52", "In12 -2.085 -0.768 -3.583 +0.67 -0.52", "In13 1.947 3.266 2.121 +0.67 -0.54", "In14 -1.946 3.266 2.121 +0.67 -0.54", "In15 -2.082 3.110 -3.576 +0.68 -0.55", "In16 2.083 3.110 -3.576 +0.68 -0.55", "Ga17 -4.079 1.176 -0.839 +0.64 -0.62", "Ga18 4.080 1.176 -0.839 +0.64 -0.62", "Ga19 0.000 5.232 -0.631 +0.64 -0.64"]}, "references": {"S_As(+1)": "One S lies on a 4-fold site of As, with 2 Ga at 2.52 Å and 2 In at 2.65 to 2.66 Å."}, "primitive_cell_Å": ["4.1530 0.0000 0.0000", "0.0000 4.1530 0.0000", "0.0000 0.0000 5.9224"], "supercell_matrix": [[3, -3, 0], [3, 3, 0], [0, 0, 3]], "nearest_image_Å": 17.6}, "run_times": ["r²SCAN relaxation in VASP, with core levels and a triplet's single point, 2 runs (215 to 216 atoms): 1,238 to 1,845 s each on 16 vCPUs (AMD EPYC).", "r²SCAN relaxation of the perfect cell in VASP, with core levels (216 atoms): 1,506 s on 16 vCPUs (AMD EPYC).", "r²SCAN single point in VASP, and its Bader charges in critic2, 3 runs (215 to 216 atoms): 931 to 1,567 s each on 16 vCPUs (AMD EPYC, Intel Xeon).", "r²SCAN single points without a core hole and with each, in VASP, from a semilocal warm-up, 5 runs (215 to 216 atoms): 770 to 3,364 s each on 16 vCPUs (AMD EPYC).", "HSE06 single point without a core hole, in VASP, from a semilocal warm-up, 5 runs (215 to 216 atoms): 2,080 to 3,449 s each on 16 vCPUs (AMD EPYC).", "HSE06 single point with a core hole, in VASP, from a semilocal warm-up, 6 runs (215 to 216 atoms): 1,939 to 3,336 s each on 16 vCPUs (AMD EPYC).", "PBEsol single points without a core hole and with each, in VASP, from a semilocal warm-up, 5 runs (215 to 216 atoms): 593 to 1,661 s each on 16 vCPUs (AMD EPYC, Intel Xeon).", "PBEsol single point without a core hole, in VASP, from a semilocal warm-up (216 atoms): 262 s on 16 vCPUs (AMD EPYC)."]}